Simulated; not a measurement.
{"title": "Cd dissolved in ε-TaN", "series": ["Cd in conducting nitrides, between the sites", "Cd in conducting nitrides, on a metal's site", "Cd in conducting nitrides, on a non-metal's site", "Guests in ε-TaN, between the sites", "Guests in ε-TaN, on the N site", "Guests in ε-TaN, on the Ta site"], "method": "Plane-wave PAW DFT in our DFT code, in a neutral periodic cell of the ideal crystal, of fixed size, at 0 K, with no zero-point energy or spin–orbit coupling. The learned potential PET-OMat-S 1.0 proposed starting structures, and gives none of the values. r²SCAN relaxed them with quicker settings: a 2×2×2 k-mesh, a smearing of 0.2 eV, coarser grids, larger cores for a host's late metals, and plane waves that fade out around 390 eV. r²SCAN's energies are single points at those structures, on a 5×4×4 mesh (interpolated from a coarser one) with that cutoff at 510 eV and a search for lower electronic and magnetic states, and are extrapolated from a smearing of 0.1 eV to none. PBEsol, RPBE and optB86b-vdW gave single points on the coarse mesh, with spin only where r²SCAN has moments and with those structures stretched to each one's own lattice, and take r²SCAN's correction for the mesh. Tantalum has 13 valence electrons.", "definitions": "A solution energy is that of putting one guest atom in the crystal, and is positive where that costs energy. The guest comes from hexagonal close-packed Cd. A removed host atom goes to a reservoir at either of two limits. Each is where the host meets that pure element (body-centred cubic Ta; N₂ gas) or, if that comes first, where the other element's vacancies cost nothing. Each method has its own limits, which are named as in r²SCAN. These are outer bounds, which ignore antisites, the host's other compounds and any that the guest would form. A relaxation volume is by how much the defect would swell the crystal at a fixed shape (which the bulk modulus also assumes), from the cell's pressure. The strain energy is roughly what that swelling would take off the solution energy, and hasn't been taken off. A route's highest saddle includes the making of any vacancy, and so is its activation energy in equilibrium, along its easiest direction. Routes and sites that aren't listed aren't compared, and may be lower.", "known_errors": "These solution energies haven't been checked against measurements. Interstitials' barriers in compounds haven't been checked against measurements. In compounds, activation energies were on average 51% off the measured ones, and 9 of 10 were too high. That misses our mark for the values. In tests, a final mesh 1.6 times as dense moved 9 solution energies by 0.03 eV on average (0.9% of their size, and 0.06 eV at most). Cells of twice the size moved 15 solution energies by 0.05 eV on average (1.4% of their size, and 0.19 eV at most). VASP in our DFT code's place moved 9 solution energies by 0.01 eV on average (0.3% of their size, and 0.03 eV at most).", "doubts": ["Some of these results are doubtful; see the notes after them."], "host": {"name": "ε-TaN", "structure": "the hexagonal ε phase", "space_group": "P-62m (189)", "r²SCAN lattice constants, Å": [5.201, 5.201, 2.909], "r²SCAN bulk modulus, GPa": 324, "supercell": "270 sites, at least 14.55 Å from their images", "formation energy, eV per atom": {"r²SCAN": -1.35, "PBEsol": -1.34, "RPBE": -0.98, "optB86b-vdW": -1.34}, "r²SCAN mean Bader charges, e": {"Ta": 1.72, "N": -1.72}, "r²SCAN chemical potentials, in eV from the pure elements'": {"Ta-rich": {"Ta": 0.0, "N": -2.7}, "N-rich": {"Ta": -2.7, "N": 0.0}}}, "sites": {"on the Ta site": {"solution energy, eV": {"against pure Ta": {"r²SCAN": 4.33, "PBEsol": 4.17, "RPBE": 4.11, "optB86b-vdW": 4.17}, "Ta-rich": {"r²SCAN": 4.33, "PBEsol": 4.17, "RPBE": 4.11, "optB86b-vdW": 4.17}, "N-rich": {"r²SCAN": 1.63, "PBEsol": 1.48, "RPBE": 2.14, "optB86b-vdW": 1.49}}, "agreement": "r²SCAN, PBEsol, RPBE and optB86b-vdW put its value against pure Ta from 4.11 to 4.33 eV, a spread of 5% of r²SCAN's value.", "in r²SCAN": {"guest's nearest atoms' distances, Å": {"N": [2.2, 2.2, 2.2]}, "guest's Bader charge, e": 0.73, "guest's Bader volume, Å³": 14.6, "guest's moment, μB": 0.0, "relaxation volume, Å³": 3.0, "those distances in the perfect crystal, Å": {"N": [2.04, 2.04, 2.04]}, "guest's distance from the site, Å": 0.0, "largest move of a host atom, Å": 0.16, "strain energy of the fixed cell, eV": 0.0, "atoms around the guest (x y z from it, Å)": "N -1.10 1.90 0.00; N -1.10 -1.90 0.00; N 2.20 0.00 0.00; Ta 0.00 0.00 -2.98; Ta 0.00 0.00 2.98; N 1.58 -2.73 0.00; N 1.58 2.73 0.00; N -3.15 0.00 0.00; Ta -2.61 1.51 -1.46; Ta -2.61 -1.51 -1.46; Ta -2.61 1.51 1.46; Ta -2.61 -1.51 1.46; Ta 2.61 -1.50 -1.46; Ta 2.61 1.50 -1.46; Ta 2.61 -1.50 1.46; Ta 2.61 1.50 1.46; Ta -0.01 -3.02 -1.46; Ta -0.01 3.02 -1.46; Ta -0.01 -3.02 1.46; Ta -0.01 3.02 1.46", "each Wyckoff site's energy over the lowest, with the quicker settings, eV": [["1a", 0.0], ["2d", 0.38]]}}, "on the N site": {"solution energy, eV": {"against pure N": {"r²SCAN": 12.0, "PBEsol": 11.46, "RPBE": 10.82, "optB86b-vdW": 11.43}, "Ta-rich": {"r²SCAN": 9.3, "PBEsol": 8.77, "RPBE": 8.85, "optB86b-vdW": 8.75}, "N-rich": {"r²SCAN": 12.0, "PBEsol": 11.46, "RPBE": 10.82, "optB86b-vdW": 11.43}}, "agreement": "r²SCAN, PBEsol, RPBE and optB86b-vdW put its value against pure N from 10.82 to 12.00 eV, a spread of 10% of r²SCAN's value.", "in r²SCAN": {"guest's nearest atoms' distances, Å": {"Ta": [2.36, 2.51, 2.51, 2.62, 2.62, 3.01], "N": [2.81, 2.81, 2.82]}, "guest's Bader charge, e": -0.77, "guest's Bader volume, Å³": 17.8, "guest's moment, μB": 0.01, "relaxation volume, Å³": 18.1, "those distances in the perfect crystal, Å": {"Ta": [2.04, 2.16, 2.16, 2.16, 2.16]}, "guest's distance from the site, Å": 0.64, "largest move of a host atom, Å": 0.94, "strain energy of the fixed cell, eV": 0.11, "atoms around the guest (x y z from it, Å)": "Ta 1.14 -1.98 0.60; Ta -2.12 0.26 -1.33; Ta 0.83 1.96 -1.33; Ta -1.99 0.24 1.69; Ta 0.79 1.85 1.69; N 2.34 1.54 0.20; N -2.51 -1.25 0.20; N -0.34 0.59 -2.73; Ta 0.69 -1.19 -2.68; N -0.31 0.54 3.14; N -0.41 -3.21 0.21; N 2.99 -1.25 0.21; N -2.96 1.49 0.21; N 0.19 3.31 0.21; Ta 0.72 -1.25 3.16"}}, "added, as an interstitial": {"solution energy, eV": {"r²SCAN": 11.75, "PBEsol": 11.22, "RPBE": 11.15, "optB86b-vdW": 11.13}, "agreement": "r²SCAN, PBEsol, RPBE and optB86b-vdW put it from 11.13 to 11.75 eV, a spread of 5% of r²SCAN's value.", "in r²SCAN": {"form": "The guest is on a site of N, 0.51 Å from its centre. Empty or shared site: Ta (1.6 Å from the guest). An atom of N (2.1 Å from the guest) lies off the sites, 2.03 Å from an atom of Ta. An atom of Ta (2.4 Å from the guest) lies off the sites, 2.02 Å from an atom of N.", "guest's nearest atoms' distances, Å": {"N": [2.14, 2.76], "Ta": [2.41, 2.44, 2.5, 2.61, 2.61]}, "guest's Bader charge, e": -0.5, "guest's Bader volume, Å³": 16.3, "guest's moment, μB": 0.0, "relaxation volume, Å³": 23.4, "atoms around the guest (x y z from it, Å)": "N -0.45 -1.41 -1.54; Ta 1.08 -2.12 -0.40; Ta 0.91 1.84 1.32; Ta -2.12 0.10 1.33; Ta 0.87 1.75 -1.73; Ta -1.99 0.08 -1.69; N -0.30 0.42 2.72; N 2.41 1.41 -0.21; N -2.53 -1.42 -0.16; Ta 0.72 -1.37 2.65; N 0.24 3.18 -0.22; N -0.23 0.45 -3.16; N -2.95 1.33 -0.22; N 2.98 -1.43 -0.22", "strain energy of the fixed cell, eV": 0.18}}}, "compared": {"Ta-rich": {"lowest of these sites": {"r²SCAN": "Ta site", "PBEsol": "Ta site", "RPBE": "Ta site", "optB86b-vdW": "Ta site"}, "each route's highest saddle over the guest on its lowest site, eV": {"as an interstitial": {"r²SCAN": 10.06, "PBEsol": 9.65, "RPBE": 9.58, "optB86b-vdW": 9.57}, "by Ta vacancies": {"r²SCAN": 7.19, "PBEsol": 7.68, "RPBE": 6.39, "optB86b-vdW": 7.32}}, "lowest of these routes": {"r²SCAN": "by Ta vacancies", "PBEsol": "by Ta vacancies", "RPBE": "by Ta vacancies", "optB86b-vdW": "by Ta vacancies"}}, "N-rich": {"lowest of these sites": {"r²SCAN": "Ta site", "PBEsol": "Ta site", "RPBE": "Ta site", "optB86b-vdW": "Ta site"}, "each route's highest saddle over the guest on its lowest site, or in a pair with a vacancy where that lies lower, eV": {"as an interstitial": {"r²SCAN": 12.78, "PBEsol": 12.34, "RPBE": 11.54, "optB86b-vdW": 12.28}, "by Ta vacancies": {"r²SCAN": 4.5, "PBEsol": 4.99, "RPBE": 4.42, "optB86b-vdW": 4.67}}, "such a pair's depth under the lowest site, with its vacancy paid for and with no clusters, eV": {"on Ta sites": {"r²SCAN": 0.02, "PBEsol": -0.03, "RPBE": -0.21, "optB86b-vdW": 0.03}}, "lowest of these routes": {"r²SCAN": "by Ta vacancies", "PBEsol": "by Ta vacancies", "RPBE": "by Ta vacancies", "optB86b-vdW": "by Ta vacancies"}}}, "notes_on_the_results": {"doubts": ["The route as an interstitial has doubts, which its own record lists.", "The route by Ta vacancies has doubts, which its own record lists."]}, "run_times": ["r²SCAN relaxation of the perfect supercell, in our DFT code (270 atoms): 568 s on 16 vCPUs (AMD EPYC).", "r²SCAN single points at the full cutoff, on the fine mesh with a search for lower electronic states, and on the coarse mesh, in our DFT code (270 atoms): 63 s on one H200.", "single points in PBEsol, RPBE, optB86b-vdW, in our DFT code (270 atoms): 1,193 s on 8 vCPUs (AMD EPYC).", "relaxations of a reference crystal or molecule in each functional, in our DFT code, 8 runs (1 to 6 atoms): 5 to 84 s each on 8 vCPUs (AMD EPYC, Intel Xeon).", "a search for single sites' forms with the learned potential PET-OMat-S 1.0, which only proposes structures, 2 runs (270 atoms): 203 to 324 s each on 4 vCPUs (AMD EPYC).", "r²SCAN relaxations of one site, in our DFT code, 2 runs (270 atoms): 938 to 1,576 s each on 8 vCPUs (AMD EPYC 9755).", "r²SCAN single points at the full cutoff, on the fine mesh with a search for lower electronic states, and on the coarse mesh, in our DFT code, 9 runs (270 to 271 atoms): 80 to 164 s each on one H100.", "single points in PBEsol, RPBE, optB86b-vdW, in our DFT code, 3 runs (270 to 271 atoms): 27 to 157 s each on one H100.", "a search for forms and paths with the learned potential PET-OMat-S 1.0, which only proposes structures, 2 runs (271 atoms): 2,656 to 3,591 s each on 8 vCPUs (AMD EPYC, Intel Xeon).", "a stretch of the search for the lowest path, which is many r²SCAN relaxations and elastic bands, in our DFT code, 2 runs (271 atoms): 97 to 2,754 s each on one H100."]}